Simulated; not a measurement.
{"formula": "Hf2ZrC3", "space_group": "P-3m1", "property": "shifts of the vibrations at Γ with pressure", "method": {"name": "harmonic modes at Γ, from force constants by perturbation theory in r²SCAN, in cells with 2% less and more volume, with the shape and atoms relaxed", "program": "The DFT code, with our own scripts for the modes and their slopes", "known_error": "In our only test on a metal, Sb, the slope was nearly twice the measured one, while in 14 insulators without moments, half of 62 measured slopes, all under 10 cm⁻¹ per GPa, were met within 0.4."}, "notes": ["A Grüneisen parameter is −d ln ν/d ln V, and a slope is that times the frequency over the bulk modulus, both at zero pressure and 0 K.", "In our tests, two codes' Grüneisen parameters differed by up to 0.15 for lines above 170 cm⁻¹, and mostly by up to 0.4 for those from 90 to 150, and none under 90 was compared. For a line near 90 cm⁻¹ that pressure softens fast, they were −5.9 and −4.4.", "In our tests on 20 non-magnetic metals in r²SCAN, 1.5 times the k-points along each axis changed the highest line's Grüneisen parameter by 3% or less in 18, and by 10 and 14% in the other two.", "The k-points can move a metal's low modes far: in our tests a denser mesh raised one by half in one metal, and made a large imaginary one real in another.", "The values leave out spin–orbit coupling."], "caution": "Some of these results are doubtful; see the notes after them.", "structure": {"cell": {"a": 3.298, "c": 8.08}, "sites": [["Hf", "2d", "1/3", "2/3", 0.3346], ["Zr", "1a", 0, 0, 0], ["C", "1b", 0, 0, 0.5], ["C", "2d", "1/3", "2/3", 0.8301]], "relaxed_in": "r²SCAN", "starting_structure": "a calculated one from the Open Quantum Materials Database"}, "values": {"highest_mode_slope_cm-1_per_GPa": 3.1, "highest_mode_gruneisen_parameter": 1.12, "least_gruneisen_parameter_of_modes_from_50_cm-1": 1.12, "modes": [{"frequency_cm-1": 117, "symmetry": "Eg", "allowed_in": "Raman", "gruneisen_parameter": 2.2, "slope_cm-1_per_GPa": 1.1, "kinetic_energy_and_motion": "Hf 99%"}, {"frequency_cm-1": 148, "symmetry": "Eu", "allowed_in": "infrared", "gruneisen_parameter": 2.1, "slope_cm-1_per_GPa": 1.3, "kinetic_energy_and_motion": "Zr 76%, Hf 22%"}, {"frequency_cm-1": 208, "symmetry": "A1g", "allowed_in": "Raman", "gruneisen_parameter": 1.18, "slope_cm-1_per_GPa": 1.0, "kinetic_energy_and_motion": "Hf 99%"}, {"frequency_cm-1": 263, "symmetry": "A2u", "allowed_in": "infrared", "gruneisen_parameter": 1.2, "slope_cm-1_per_GPa": 1.3, "kinetic_energy_and_motion": "Zr 75%, Hf 22%"}, {"frequency_cm-1": 416, "symmetry": "Eu", "allowed_in": "infrared", "gruneisen_parameter": 2.19, "slope_cm-1_per_GPa": 3.8, "kinetic_energy_and_motion": "C 92%; stretches Hf–C"}, {"frequency_cm-1": 423, "symmetry": "A2u", "allowed_in": "infrared", "gruneisen_parameter": 2.15, "slope_cm-1_per_GPa": 3.8, "kinetic_energy_and_motion": "C 91%; stretches Hf–C"}, {"frequency_cm-1": 506, "symmetry": "Eg", "allowed_in": "Raman", "gruneisen_parameter": 1.58, "slope_cm-1_per_GPa": 3.4, "kinetic_energy_and_motion": "C 99%; stretches Hf–C and Zr–C"}, {"frequency_cm-1": 518, "symmetry": "Eu", "allowed_in": "infrared", "gruneisen_parameter": 1.59, "slope_cm-1_per_GPa": 3.4, "kinetic_energy_and_motion": "C 99%; stretches Hf–C"}, {"frequency_cm-1": 658, "symmetry": "A1g", "allowed_in": "Raman", "gruneisen_parameter": 1.13, "slope_cm-1_per_GPa": 3.1, "kinetic_energy_and_motion": "C 99%; stretches Hf–C and Zr–C"}, {"frequency_cm-1": 669, "symmetry": "A2u", "allowed_in": "infrared", "gruneisen_parameter": 1.12, "slope_cm-1_per_GPa": 3.1, "kinetic_energy_and_motion": "C 98%; stretches Hf–C"}], "bulk_modulus_GPa": 240, "percent_change_of_axes_for_1_percent_of_volume": {"a": 0.34, "c": 0.33}}, "ground_state": {"method": "r²SCAN", "program": "dft", "energy_above_hull_meV_per_atom": 3, "magnetic_order": "none"}, "notes_on_the_results": {"notes": ["If it's really a metal, free electrons largely hide the infrared lines.", "A separate calculation of its harmonic spectrum, by frozen waves, found no imaginary mode at its own wavevectors."]}, "run_times": {"this_property": ["r²SCAN relaxation in a fixed cell, 5 runs (6 atoms, 1,125 k-points): from 5 s to 6 s (both of those: 1 step) on 16 vCPUs (AMD EPYC), summing to 28 s.", "r²SCAN DFPT Γ-point phonons with their ground state, 3 runs (6 atoms, 1,125 k-points): 2.2 to 5.8 min each on 16 vCPUs, summing to 10 min.", "Together these used 2.9 vCPU-hours."]}}